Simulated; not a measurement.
{"formula": "C2HK5N4", "space_group": "P4/ncc", "property": "spin–orbit splittings at the band edges", "method": {"name": "r²SCAN with spin–orbit coupling", "program": "dft", "known_error": "In our tests on 11 semiconductors with no atom heavier than tellurium, r²SCAN's split-off energies were typically 5% under the measured ones (in Carrier and Wei, arXiv:cond-mat/0403409), while its gaps are usually too narrow, and its spin splittings have had only one test against measurement (Sakano et al., arXiv:1205.3005)."}, "notes": ["The bands, and so the gap, were made self-consistent with spin–orbit coupling, with no atom moved.", "The crystal has an inversion, which with time reversal keeps every level twofold, so no band's spins are split.", "The remaining notes are on the crystal's structure and ground state.", "The gap in r²SCAN+rVV10 is typically 20 to 30% too narrow, by our tests."], "values": {"r²SCAN_gap_without_the_coupling_eV": 4.53, "r²SCAN_gap_with_the_coupling_eV": 4.53, "valence_top_at": "Γ", "conduction_bottom_at": "Γ", "valence_spin_splitting_meV": 0, "valence_spin_splitting_coefficient_α_eV_Å": 0, "conduction_spin_splitting_meV": 0, "conduction_spin_splitting_coefficient_α_eV_Å": 0}, "structure": {"origin_choice": 2, "cell": {"a": 8.982, "c": 10.915}, "sites": [["K", "4c", 0.25, 0.25, 0.1509], ["K", "16g", 0.0442, 0.6453, 0.1019], ["C", "8f", 0.1037, 0.8963, 0.25], ["N", "16g", 0.0551, 0.6532, 0.8478], ["H", "4c", 0.25, 0.25, 0.4023]], "relaxed_in": "r²SCAN+rVV10", "starting_structure": "a measured one from the Crystallography Open Database"}, "ground_state": {"method": "r²SCAN+rVV10", "program": "dft", "energy_above_hull_meV_per_atom": 0, "magnetic_order": "none"}, "notes_on_the_results": {"notes": ["Without the coupling, neither edge is a threefold level that lies clear of the other bands, so no split-off energy is given."]}, "run_times": {"this_property": ["r²SCAN single point, 2 runs (48 atoms): 7 s (3×3×3 k-mesh) and 16 s (54 k-points) on 16 vCPUs (AMD EPYC).", "r²SCAN single point with band energies, 2 runs (48 atoms, 3×3×3 k-mesh): 11 s (bands at 3 k-points) and 16 s (bands at 15 k-points) on 16 vCPUs (AMD EPYC).", "r²SCAN+SOC single point with band energies (48 atoms, 3×3×3 k-mesh, with a search for the band edges over many further k-points): 47 s on 16 vCPUs (AMD EPYC).", "Together these used 26 vCPU-minutes."]}}